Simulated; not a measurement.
{"formula": "AlSb", "space_group": "F-43m", "property": "a U for most anions' p and metals' d shells, and the gap", "method": {"name": "ACBN0, starting from the crystal as relaxed in r²SCAN+rVV10", "program": "Octopus 16.4; Quantum ESPRESSO 7.5", "run_in": "PBEsol+U by ACBN0", "as_run": ["Octopus calculated a U, less its J, for each shell below, from its own orbitals and occupations by ACBN0, self-consistently in PBEsol, without spin or spin–orbit coupling and with no atom moved."], "by_quantity": ["band gap: PBEsol with ACBN0's U's; with no U on a p shell"], "in_general": "ACBN0 gives most anions' p shells and most metals' filled or filling d shells a U, from their Hartree–Fock energy, self-consistently in PBEsol without spin–orbit coupling. Its orbitals aren't orthogonalised, which can change gaps by 1 eV. A magnet starts from its ground state's order, and its orbitals' states aren't searched. On 67 crystals, four magnetic, our tests missed measured gaps by 0.5 eV on average, and by up to 2.4. Octopus calculates the U's and the bands, and Quantum ESPRESSO checks the gap with the same U's. Our own scripts read the gaps from them."}, "notes": ["Octopus calculated a U, less its J, for each shell below, from its own orbitals and occupations by ACBN0, self-consistently in PBEsol, without spin or spin–orbit coupling and with no atom moved.", "The band edges were sought on the k-mesh, and at the ground state's own edges and nearest valleys.", "No p shell gets a U in this crystal, so a gap between s and p bands stays about as narrow as in plain PBEsol."], "structure": {"cell": {"a": 6.159}, "sites": [["Al", "4a", 0, 0, 0], ["Sb", "4c", 0.25, 0.25, 0.25]], "relaxed_in": "r²SCAN+rVV10", "starting_structure": "a measured one from the Crystallography Open Database"}, "values": {"band_gap_by_ACBN0_in_eV": "1.11 (with no U on a p shell)", "mean_U_of_the_most_electronegative_anion's_p_shell_by_ACBN0_in_eV": null}, "notes_on_the_results": {"notes": ["Hubbard U: Sb 4d 18.28 eV. No other shell gets one. A state counts towards a U by its share on that shell, so the U is smaller, often by half, where the shell's band mixes with another.", "Band gap: those U's give 1.11 eV (Quantum ESPRESSO, which checks it, gives 1.11 eV). It is indirect, and the least direct one is 1.45 eV. In plain PBEsol, on the same structure, the gap is 1.11 eV."]}, "run_times": {"this_calculation": ["Octopus, PBEsol ACBN0 self-consistent DFT+U ground state with a second run without U (2 atoms, 4×4×4 k-mesh, 26×26×26 real-space grid): 85 s on 16 vCPUs (AMD EPYC)."]}}